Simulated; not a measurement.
{"formula": "Co4Ni3", "space_group": "Immm", "property": "magnetic ground state among collinear orders", "method": {"name": "r²SCAN", "program": "dft", "known_error": "On metals of V to Ni other than oxides and halides in our tests, it told rightly whether a magnet has a net moment or is an antiferromagnet in 82 of 96, made strong magnets' net moments 14% too large on average, and gave moments to 13 of 22 that have no magnetic order. Its competing phases and elements may have used one too. Put on one zero, their energies agreed within 0.13 meV per atom in nine of ten, but about one magnetic run in fifty ended in another state."}, "notes": ["The moments are spins alone, and a site's is that within a sphere whose radius is about 0.4 of its atom's shortest bond.", "A label such as Co1 counts that element's sites, in the structure's order.", "Moments that are too large can reverse the polarisation's sign, as they do in iron.", "r²SCAN puts the magnetic metals Cr, Fe and Co too low in energy beside many of their compounds, so one that has been made can seem unstable, most of all where that element is among its competing phases.", "In our tests r²SCAN made most magnetic metals' net moments too large, a few by over half. A weak moment can be several times too large, and even a large one may not be real."], "caution": "Some of these results are doubtful; see the notes after them.", "structure": {"cell": {"a": 2.423, "b": 3.598, "c": 17.09}, "sites": [["Co", "4i", 0, 0, 0.286], ["Co", "4i", 0, 0, 0.4284], ["Ni", "2a", 0, 0, 0], ["Ni", "4i", 0, 0, 0.1423]], "relaxed_in": "r²SCAN", "starting_structure": "a calculated one from the Alexandria database"}, "values": {"magnetic_order": "ferromagnetic", "kind_of_order_is_decided_in_this_method": true, "net_moment_μB_per_formula_unit": 9.56, "magnetisation_T": 1.5, "site_moments_μB": {"Co1": 1.98, "Co2": 2.0, "Ni1": 0.78, "Ni2": 0.77}, "spin_polarisation_at_fermi_level_percent": -64, "list_of_orders": [{"order": "parallel spins", "energy_meV_per_magnetic_atom": 0}, {"order": "spins opposed in none of the Co1–Co1 pairs at 2.42 Å, none of the Co1–Co2 pairs at 2.43 Å, none of the Co2–Co2 pairs at 2.45 Å, all of the Co1–Ni2 pairs at 2.46 Å and all of the Co1–Co1 pairs at 2.49 Å", "energy_meV_per_magnetic_atom": 90}, {"order": "spins opposed in none of the Co1–Co1 pairs at 2.42 Å, all of the Co1–Co2 pairs at 2.43 Å, none of the Co2–Co2 pairs at 2.45 Å and none of the Co1–Co1 pairs at 2.49 Å (0.7 μB on only 1/3 of the Ni)", "energy_meV_per_magnetic_atom": 128}, {"order": "spins opposed in all of the Co1–Co1 pairs at 2.42 Å, none of the Co1–Co2 pairs at 2.43 Å, all of the Co2–Co2 pairs at 2.45 Å and half of the Co1–Co1 pairs at 2.49 Å (0.3 μB on only 1/3 of the Ni)", "energy_meV_per_magnetic_atom": 227}]}, "ground_state": {"method": "r²SCAN", "program": "dft", "energy_above_hull_meV_per_atom": 23}, "notes_on_the_results": {"notes": ["By their coarse meshes of k-points, the list's energies can be several meV off.", "The polarisation is averaged over about 0.1 eV, and is negative since it favours the minority spin.", "This is the lowest state found from 37 collinear starts. The list's distances and energies, per Co or Ni atom, are from rougher runs with fewer k-points, on the structure relaxed from parallel spins. With the two compared states relaxed and with the full k-points, the best other state lies 84 meV per Co or Ni atom higher. The list leaves out further states, from +142 up."]}}